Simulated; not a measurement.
{"material": "Ir(111) on Ti₂N(111) (anti-rutile structure)", "family": "metal films on ceramics with which they would react", "design": {"metal": "Ir(111)", "substrate": "Ti2N(111)"}, "interface": "Ir(111) on Ti₂N(111) (anti-rutile structure)", "metal_structure": "fcc", "model": "A clean film on a clean face, at 0 K. It is strained to a common cell with at least six of its atoms to a layer, and never to a smaller one or a multiple of that, even where the two lattices match, so it usually meets the face at many different sites. The work of adhesion is the work to part them, or twice the metal's surface energy if that is less. The contact angle follows from it by the Young–Dupré equation.", "method": "r²SCAN+rVV10 with PAW at 450 eV, in the DFT code. The learned potential PET-MAD searched for the face's reconstruction and the film's placing, and DFT relaxed the lowest that it found, with the ceramic's lower half held and the film's outer layers rigid. There is no dipole correction. The metal's surface energy is for the film's own strain, by r²SCAN+rVV10, with its own PAW datasets and a smooth cutoff centred on 570 eV. The crystal was strained in the plane as the film is, and its planes' spacing was relaxed. A slab of eight such planes, with one cell in the plane and so no room to reconstruct, was relaxed along its normal, and counted from that crystal. Left free, its planes had moved sideways by under 0.5 Å. With no strain that method gives 2.95 J/m², against 2.91 at 450 eV in the DFT code. Each material's crystal, the ceramic's surface energy and an insulator's band edges were calculated once beforehand, and aren't among this design's timed runs. The crystals and edges are from the DFT code, and a surface energy whose method isn't given above is from the DFT code.", "check_against_measurements": {"summary": "This method failed its check. On 45 pairs that would react, changes in the work of adhesion were 1.3 J/m² from those of liquid drops, mostly read at second hand, where 0.45 was allowed and predicting none gives 0.94. Under half of the large changes had the right sign. The drops' works were divided by 0.78, for temperature. A real drop lies on the products of its reaction, while this film lies on the unreacted crystal. The angle was not scored, and the height and any barrier are unchecked.", "properties": {}}, "caution": "Some of these results are doubtful; see the notes after them.", "work_of_adhesion_J_per_m2": 4.55, "work_to_part_J_per_m2": 4.55, "work_to_part_before_sides_relax_J_per_m2": 6.01, "work_to_part_by_PET_MAD_J_per_m2": 3.9, "given_back_as_sides_relax_J_per_m2": {"film": 0.37, "ceramic": 1.08}, "contact_angle_degrees": 51, "metal_surface_energy_J_per_m2": 2.79, "ceramic_surface_energy_mean_of_both_faces_J_per_m2": 2.54, "first_layer_above_highest_ceramic_atom_angstrom": 2.17, "first_layer_to_nearest_ceramic_atom": {"Ir–Ti": {"least_angstrom": 2.48, "mean_angstrom": 2.64, "film_atoms": 16, "film_atoms_near_the_least": 15, "near_means_within_angstrom": 0.35}, "Ir–N": {"least_angstrom": 2.98, "mean_angstrom": 3.17, "film_atoms": 16, "film_atoms_near_the_least": 13, "near_means_within_angstrom": 0.35}}, "in_the_top_angstrom_of_a_cell_of_the_bare_face": "2 N and 4 Ti", "area_angstrom2": 96.3, "film_principal_strains": [-0.0186, -0.0367], "angle_as_laid_between_film_shortest_in_plane_bond_and_face_shortest_repeat_degrees": 7.5, "k_mesh": [3, 3, 1], "crystals": ["Ti₂N is indexed in P42/mnm, with a = 4.925 Å, c = 3.019 Å, as DFT relaxed it. It started from the Crystallography Open Database's entry 1100031, which PET-MAD relaxed first."], "structure_relaxed_by_PET_MAD": {"cell_angstrom": [[7.354, 5.557, 0.0], [-9.975, 5.557, 0.0], [0.0, 0.0, 27.229]], "elements": ["Ti", "Ti", "Ti", "Ti", "Ti", "Ti", "Ti", "Ti", "Ti", "N", "N", "N", "Ti", "Ti", "Ti", "N", "N", "N", "Ti", "Ti", "Ti", "N", "N", "N", "Ti", "Ti", "Ti", "Ti", "Ti", "Ti", "Ti", "Ti", "Ti", "N", "N", "N", "Ti", "Ti", "Ti", "Ti", "Ti", "Ti", "Ti", "Ti", "Ti", "N", "N", "N", "Ti", "Ti", "Ti", "N", "N", "N", "Ti", "Ti", "Ti", "Ti", "Ti", "Ti", "Ti", "Ti", "Ti", "N", "N", "N", "Ti", "Ti", "Ti", "N", "N", "N", "Ir", "Ir", "Ir", "Ir", "Ir", "Ir", "Ir", "Ir", "Ir", "Ir", "Ir", "Ir", "Ir", "Ir", "Ir", "Ir", "Ir", "Ir", "Ir", "Ir", "Ir", "Ir", "Ir", "Ir", "Ir", "Ir", "Ir", "Ir", "Ir", "Ir", "Ir", "Ir", "Ir", "Ir", "Ir", "Ir", "Ir", "Ir", "Ir", "Ir", "Ir", "Ir", "Ir", "Ir", "Ir", "Ir", "Ir", "Ir", "Ir", "Ir", "Ir", "Ir", "Ir", "Ir", "Ir", "Ir", "Ir", "Ir", "Ir", "Ir", "Ir", "Ir", "Ir", "Ir"], "positions_angstrom": [[-1.248, 7.767, 5.558], [-7.024, 7.767, 5.558], [-2.825, 2.21, 5.558], [1.674, 8.171, 5.78], [-4.102, 8.171, 5.78], [0.097, 2.614, 5.78], [-7.46, 4.924, 5.756], [4.093, 4.924, 5.756], [-1.684, 4.924, 5.756], [-2.874, 6.56, 5.5], [1.325, 1.003, 5.5], [2.902, 6.56, 5.5], [-4.511, 5.348, 5.914], [7.042, 5.348, 5.914], [1.266, 5.348, 5.914], [0.001, 8.736, 6.795], [4.2, 3.179, 6.795], [-1.577, 3.179, 6.795], [-2.814, 6.606, 7.736], [1.386, 1.049, 7.736], [2.963, 6.606, 7.736], [-4.482, 5.35, 7.95], [7.071, 5.35, 7.95], [1.295, 5.35, 7.95], [0.072, 7.018, 7.94], [-5.704, 7.018, 7.94], [-1.505, 1.461, 7.94], [-1.65, 9.274, 7.915], [2.548, 3.717, 7.915], [-3.228, 3.717, 7.915], [-6.132, 4.132, 8.15], [5.421, 4.132, 8.15], [-0.356, 4.132, 8.15], [-1.577, 7.538, 9.091], [2.622, 1.981, 9.091], [-3.155, 1.981, 9.091], [-4.329, 5.336, 10.026], [7.217, 5.358, 10.008], [1.458, 5.36, 10.045], [-1.452, 5.884, 10.365], [-7.238, 5.88, 10.304], [4.339, 5.897, 10.342], [-3.299, 8.036, 10.166], [0.905, 2.512, 10.153], [2.494, 8.062, 10.199], [-6.018, 4.185, 10.262], [5.548, 4.185, 10.244], [-0.235, 4.199, 10.274], [-0.405, 8.651, 10.355], [3.79, 3.126, 10.344], [-1.985, 3.11, 10.387], [-3.367, 6.42, 11.437], [0.836, 0.926, 11.378], [2.448, 6.474, 11.459], [-5.991, 4.155, 12.524], [-4.312, 9.649, 12.471], [-0.094, 4.184, 12.517], [-1.283, 10.449, 12.622], [3.012, 4.849, 12.69], [-2.878, 4.79, 12.729], [0.71, 6.963, 12.63], [-5.069, 6.868, 12.638], [-0.801, 1.354, 12.694], [-0.409, 8.647, 12.287], [3.928, 3.058, 12.27], [-1.84, 3.062, 12.339], [-2.089, 7.557, 12.75], [2.192, 2.064, 12.683], [3.784, 7.52, 12.798], [-6.823, 5.913, 12.263], [4.847, 5.878, 12.302], [-1.026, 5.88, 12.352], [7.748, 11.453, 15.071], [4.055, 8.709, 15.112], [1.475, 8.326, 14.73], [-1.184, 8.01, 15.139], [5.095, 11.141, 15.1], [2.497, 10.776, 14.691], [-0.13, 10.407, 15.089], [-2.797, 10.092, 14.585], [-5.401, 9.739, 15.079], [3.527, 13.245, 14.782], [0.906, 12.857, 15.1], [-1.704, 12.493, 14.825], [5.641, 6.611, 15.128], [3.01, 6.247, 15.019], [9.289, 9.372, 14.712], [6.695, 9.031, 15.056], [9.134, 10.884, 17.309], [5.453, 8.107, 17.306], [2.826, 7.772, 17.312], [0.229, 7.415, 17.298], [6.513, 10.535, 17.299], [3.881, 10.217, 17.326], [1.278, 9.842, 17.279], [-1.363, 9.517, 17.311], [-3.983, 9.148, 17.272], [4.932, 12.648, 17.316], [2.326, 12.272, 17.27], [-0.315, 11.932, 17.294], [-2.936, 11.571, 17.289], [4.396, 5.665, 17.299], [0.727, 14.359, 17.291], [8.088, 8.449, 17.267], [3.196, 4.759, 19.515], [6.873, 7.538, 19.515], [4.247, 7.19, 19.515], [1.622, 6.843, 19.515], [7.924, 9.969, 19.515], [5.298, 9.622, 19.515], [2.673, 9.274, 19.515], [0.047, 8.927, 19.515], [-2.579, 8.58, 19.515], [6.35, 12.053, 19.515], [3.724, 11.705, 19.515], [1.098, 11.358, 19.515], [-1.528, 11.011, 19.515], [-4.154, 10.664, 19.515], [2.149, 13.789, 19.515], [-0.477, 13.442, 19.515], [7.75, 11.474, 21.729], [4.073, 8.695, 21.729], [1.447, 8.348, 21.729], [-1.179, 8.001, 21.729], [5.124, 11.126, 21.729], [2.498, 10.779, 21.729], [-0.128, 10.432, 21.729], [-2.753, 10.085, 21.729], [-5.379, 9.737, 21.729], [3.549, 13.21, 21.729], [0.924, 12.863, 21.729], [-1.702, 12.516, 21.729], [5.647, 6.612, 21.729], [3.022, 6.264, 21.729], [9.324, 9.39, 21.729], [6.698, 9.043, 21.729]]}, "structure_relaxed_by_DFT": {"cell_angstrom": [[7.354, 5.557, 0.0], [-9.975, 5.557, 0.0], [0.0, 0.0, 27.229]], "elements": ["Ti", "Ti", "Ti", "Ti", "Ti", "Ti", "Ti", "Ti", "Ti", "N", "N", "N", "Ti", "Ti", "Ti", "N", "N", "N", "Ti", "Ti", "Ti", "N", "N", "N", "Ti", "Ti", "Ti", "Ti", "Ti", "Ti", "Ti", "Ti", "Ti", "N", "N", "N", "Ti", "Ti", "Ti", "Ti", "Ti", "Ti", "Ti", "Ti", "Ti", "N", "N", "N", "Ti", "Ti", "Ti", "N", "N", "N", "Ti", "Ti", "Ti", "Ti", "Ti", "Ti", "Ti", "Ti", "Ti", "N", "N", "N", "Ti", "Ti", "Ti", "N", "N", "N", "Ir", "Ir", "Ir", "Ir", "Ir", "Ir", "Ir", "Ir", "Ir", "Ir", "Ir", "Ir", "Ir", "Ir", "Ir", "Ir", "Ir", "Ir", "Ir", "Ir", "Ir", "Ir", "Ir", "Ir", "Ir", "Ir", "Ir", "Ir", "Ir", "Ir", "Ir", "Ir", "Ir", "Ir", "Ir", "Ir", "Ir", "Ir", "Ir", "Ir", "Ir", "Ir", "Ir", "Ir", "Ir", "Ir", "Ir", "Ir", "Ir", "Ir", "Ir", "Ir", "Ir", "Ir", "Ir", "Ir", "Ir", "Ir", "Ir", "Ir", "Ir", "Ir", "Ir", "Ir"], "positions_angstrom": [[-1.248, 7.767, 5.558], [-7.024, 7.767, 5.558], [-2.825, 2.21, 5.558], [1.674, 8.171, 5.78], [-4.102, 8.171, 5.78], [0.097, 2.614, 5.78], [-7.46, 4.924, 5.756], [4.093, 4.924, 5.756], [-1.684, 4.924, 5.756], [-2.874, 6.56, 5.5], [1.325, 1.003, 5.5], [2.902, 6.56, 5.5], [-4.511, 5.348, 5.914], [7.042, 5.348, 5.914], [1.266, 5.348, 5.914], [0.001, 8.736, 6.795], [4.2, 3.179, 6.795], [-1.577, 3.179, 6.795], [-2.814, 6.606, 7.736], [1.386, 1.049, 7.736], [2.963, 6.606, 7.736], [-4.482, 5.35, 7.95], [7.071, 5.35, 7.95], [1.295, 5.35, 7.95], [0.072, 7.018, 7.94], [-5.704, 7.018, 7.94], [-1.505, 1.461, 7.94], [-1.65, 9.274, 7.915], [2.548, 3.717, 7.915], [-3.228, 3.717, 7.915], [-6.132, 4.132, 8.15], [5.421, 4.132, 8.15], [-0.356, 4.132, 8.15], [-1.577, 7.538, 9.091], [2.622, 1.981, 9.091], [-3.155, 1.981, 9.091], [-4.336, 5.338, 10.024], [7.205, 5.363, 10.013], [1.446, 5.373, 10.047], [-1.479, 5.858, 10.322], [-7.261, 5.852, 10.272], [4.304, 5.865, 10.304], [-3.282, 8.033, 10.166], [0.922, 2.51, 10.169], [2.509, 8.056, 10.191], [-6.019, 4.175, 10.257], [5.54, 4.178, 10.241], [-0.238, 4.193, 10.266], [-0.385, 8.609, 10.345], [3.8, 3.088, 10.336], [-1.964, 3.069, 10.364], [-3.336, 6.4, 11.423], [0.88, 0.895, 11.372], [2.471, 6.454, 11.455], [-5.982, 4.135, 12.49], [-4.319, 9.63, 12.428], [-0.11, 4.149, 12.488], [-1.282, 10.413, 12.617], [2.996, 4.824, 12.683], [-2.854, 4.772, 12.706], [0.738, 6.927, 12.632], [-5.03, 6.837, 12.6], [-0.782, 1.313, 12.652], [-0.359, 8.616, 12.288], [3.948, 3.027, 12.278], [-1.82, 3.022, 12.324], [-2.059, 7.532, 12.725], [2.216, 2.018, 12.667], [3.814, 7.486, 12.761], [-6.797, 5.89, 12.246], [4.838, 5.857, 12.281], [-1.011, 5.869, 12.328], [7.767, 11.435, 15.02], [4.069, 8.695, 15.057], [1.474, 8.317, 14.807], [-1.185, 7.983, 15.1], [5.108, 11.127, 15.051], [2.497, 10.76, 14.698], [-0.125, 10.39, 15.057], [-2.778, 10.064, 14.567], [-5.378, 9.729, 15.055], [3.532, 13.222, 14.773], [0.92, 12.831, 15.08], [-1.687, 12.476, 14.804], [5.663, 6.596, 15.077], [3.031, 6.227, 14.971], [9.321, 9.341, 14.738], [6.715, 9.021, 15.029], [9.157, 10.876, 17.275], [5.474, 8.093, 17.256], [2.852, 7.761, 17.274], [0.242, 7.399, 17.247], [6.533, 10.522, 17.254], [3.908, 10.2, 17.29], [1.29, 9.829, 17.238], [-1.346, 9.498, 17.277], [-3.965, 9.135, 17.236], [4.956, 12.628, 17.292], [2.346, 12.258, 17.228], [-0.293, 11.914, 17.272], [-2.917, 11.557, 17.259], [4.419, 5.654, 17.26], [0.748, 14.346, 17.258], [8.104, 8.436, 17.247], [3.212, 4.747, 19.49], [6.889, 7.526, 19.49], [4.264, 7.178, 19.49], [1.638, 6.831, 19.49], [7.94, 9.957, 19.49], [5.315, 9.61, 19.49], [2.689, 9.262, 19.49], [0.063, 8.915, 19.49], [-2.563, 8.568, 19.49], [6.366, 12.041, 19.49], [3.74, 11.693, 19.49], [1.114, 11.346, 19.49], [-1.511, 10.999, 19.49], [-4.137, 10.651, 19.49], [2.166, 13.777, 19.49], [-0.46, 13.43, 19.49], [7.766, 11.462, 21.704], [4.089, 8.683, 21.704], [1.463, 8.336, 21.704], [-1.162, 7.989, 21.704], [5.14, 11.114, 21.704], [2.514, 10.767, 21.704], [-0.111, 10.42, 21.704], [-2.737, 10.072, 21.704], [-5.363, 9.725, 21.704], [3.566, 13.198, 21.704], [0.94, 12.851, 21.704], [-1.686, 12.504, 21.704], [5.664, 6.6, 21.704], [3.038, 6.252, 21.704], [9.34, 9.378, 21.704], [6.715, 9.031, 21.704]]}, "notes_on_the_results": {"warnings": ["To fit the cell, the film's area is reduced by over 5%. The metal's surface energy is that strained film's. The comparison with measurements used unstrained ones, so it doesn't test this one.", "The work to part, the contact angle and any cap on the work of adhesion are the strained film's too. A thick film or a drop would shed the strain, and its values would need a less strained cell.", "By PET-MAD's energies of known phases, these two would react, by 0.44 eV an atom. This is their contact before any new phase has grown."]}, "run_times": ["search of a film's placings with PET-MAD (136 atoms): 91 s on 16 vCPUs (AMD EPYC).", "r²SCAN+rVV10 relaxation of a slab, 5 runs (64 to 136 atoms): 36 to 771 s each on 16 vCPUs (AMD EPYC, Intel Xeon).", "r²SCAN+rVV10 relaxation of a metal's crystal and slab, 4 runs (8 atoms): 29 to 57 s each on 16 vCPUs (AMD EPYC, Intel Xeon)."]}